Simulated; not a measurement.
{"formula": "Na2HgS2", "space_group": "Pbca", "property": "Bader charges", "method": {"name": "r²SCAN, with Bader's analysis of the density", "program": "our DFT code", "known_error": "In our tests on over 100 crystals, our DFT code's and VASP's mean charges of an element differed by 0.01 e in the median, and by about 0.3 e at most, in perchlorates, where our DFT code's match a calculation with all the electrons."}, "notes": ["Sites are numbered by element in the order of the structure's list, and are given only where an element's atoms differ by 0.05 e or more.", "A Bader charge is not an oxidation state: in a salt it's usually smaller, and in an alloy it also counts how the atoms share the space.", "Our own script averages the atoms' charges, and gives any maximum of the density on a bond between two like atoms of a non-metal or metalloid to those atoms.", "The values leave out spin–orbit coupling.", "The remaining notes are on the crystal's structure and ground state.", "The gap in r²SCAN is typically 20 to 30% too narrow, by our tests."], "values": {"mean_charges_e": {"Na": 0.86, "Hg": 0.4, "S": -1.06}, "charges_of_unlike_sites_e": {"S1": -1.09, "S2": -1.03}, "mean_basin_volumes_Å3": {"Na": 10.0, "Hg": 30.1, "S": 36.8}}, "structure": {"cell": {"a": 7.287, "b": 18.172, "c": 7.476}, "sites": [["Na", "8c", 0.0009, 0.0554, 0.2299], ["Na", "8c", 0.1706, 0.6959, 0.0455], ["Hg", "8c", 0.2283, 0.111, 0.6528], ["S", "8c", 0.2017, 0.1781, 0.3889], ["S", "8c", 0.2439, 0.549, 0.9244]], "relaxed_in": "r²SCAN", "starting_structure": "a calculated one from the Materials Project"}, "ground_state": {"method": "r²SCAN", "program": "our DFT code", "energy_above_hull_meV_per_atom": 0, "magnetic_order": "none"}, "run_times": {"this_property": ["Our DFT code, r²SCAN single point with Bader charges (40 atoms, 36 k-points): 34 s on 16 vCPUs (AMD EPYC)."]}}